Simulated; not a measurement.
{"formula": "V(CO3)2", "space_group": "C2/c", "property": "electric field gradients and quadrupole couplings", "method": {"name": "r²SCAN+U (U = 1 eV on V)", "program": "dft", "known_error": "In our tests on 74 crystals, none a known magnet or with a U, 83 quadrupole couplings lay typically 10% from the measured ones, but small ones can be far off, and in four salts with nearly degenerate d orbitals Fe's Mössbauer splittings were mostly 1.6 to 3 times too large."}, "notes": ["The gradients are for atoms at rest. Vzz is the tensor's principal value of largest size. A coupling is the size of eQVzz/h, for the isotope's tabulated quadrupole moment Q (Stone, IAEA, INDC(NDS)-0833, 2021). A site's number counts its element's sites in the structure's order.", "The gradients are those of the magnetic state, whose order, uneven filling of the orbitals or slight distortion can give a site a gradient or an asymmetry that the structure's symmetry forbids. Where it makes a site's atoms differ, the largest is given. An NQR line leaves out the hyperfine field of that order, which would split it.", "The remaining notes are on the crystal's structure and ground state.", "r²SCAN+U can choose the wrong magnetic order, or give one to a crystal that really has none.", "A U can give moments to a compound with one d electron that really has none, as it does the metal SrVO₃, and VO₂, whose ions really pair."], "caution": "Some of these results are doubtful; see the notes after them.", "values": {"sites": {"V": {"Vzz_1e21_V_per_m2": 4.98, "asymmetry": 0.16, "Vzz_axis": "towards a neighbouring O", "isotope": "51V", "quadrupole_coupling_size_MHz": 6.26, "highest_NQR_line_MHz": 1.34}, "C": {"Vzz_1e21_V_per_m2": 2.42, "asymmetry": 0.56}, "O1": {"Vzz_1e21_V_per_m2": 12.1, "asymmetry": 0.42, "isotope": "17O", "quadrupole_coupling_size_MHz": 7.51, "highest_NQR_line_MHz": 2.18}, "O2": {"Vzz_1e21_V_per_m2": 12.4, "asymmetry": 0.84, "isotope": "17O", "quadrupole_coupling_size_MHz": 7.68, "highest_NQR_line_MHz": 2.09}, "O3": {"Vzz_1e21_V_per_m2": 12.7, "asymmetry": 0.73, "isotope": "17O", "quadrupole_coupling_size_MHz": 7.85, "highest_NQR_line_MHz": 2.17}}}, "structure": {"cell": {"a": 8.072, "b": 8.996, "c": 6.406, "beta": 106.87}, "sites": [["V", "4e", 0, 0.1736, 0.25], ["C", "8f", 0.2072, 0.1019, 0.7], ["O", "8f", 0.0865, 0.1709, 0.5496], ["O", "8f", 0.1521, 0.3343, 0.2096], ["O", "8f", 0.1811, 0.0288, 0.2562]], "relaxed_in": "r²SCAN+U (U = 1 eV on V)", "starting_structure": "a calculated one from the Alexandria database"}, "ground_state": {"method": "r²SCAN+U", "program": "dft", "energy_above_hull_meV_per_atom": 77, "magnetic_order": "ferromagnetic", "kind_of_order_is_decided_in_this_method": false}, "notes_on_the_results": {"notes": ["By Löwdin's projections, V's d orbitals hold 3.07 electrons, and dxy + dx²−y² − (dxz + dyz)/2 − dz² is +0.56, with z along the axis of Vzz. These counts move charge from anions to cations, so they compare only between sites with like neighbours, and to about 0.03 electron. A positive imbalance makes Vzz more positive, but uneven p orbitals, which aren't counted, often outweigh it.", "Where the asymmetry is near 1, Vzz's sign and axis say little.", "The remaining notes are on the crystal's structure and ground state.", "Another structure of this formula, one from the Materials Project in space group P2_1/c, lies 23 meV per atom below the crystal.", "The magnetic order is undecided, since the lowest states are too close to rank with confidence.", "The gap depends on the order: in r²SCAN+U and on the same k-points, another state, with opposed spins and no net moment, has a gap that is 0.23 eV wider.", "The electrons with a U may settle in several states, and this is the lowest that a search found in this cell."]}, "run_times": {"this_property": ["r²SCAN+U single point with electric field gradients (18 atoms, 6×6×6 k-mesh, spin-polarised): 24 s on 16 vCPUs (AMD EPYC).", "r²SCAN+U single point (18 atoms, 6×6×6 k-mesh, spin-polarised): 29 s on 16 vCPUs (AMD EPYC).", "Together these used 14 vCPU-minutes."]}}